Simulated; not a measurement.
{"series": "A film of wurtzite AlN (0001), 16 cation planes thick, at the polar bulk's lattice, between two like electrodes", "what_changes": "both electrodes", "about": "These values are gathered from the members' own records, and the series may have further members that aren't given here. A pair of members is compared in the methods that have both. The methods disagree on it if two put it in opposite orders, each by more than any stated margin, and it's otherwise too close to tell if one is within that margin. Signs are counted likewise. A percentage is null where the mean size is within the margin. Agreement between methods doesn't show that they're right.", "quantities": [{"quantity": "the electron barrier at the top electrode, with the polarisation pointing towards it, with HSE06's band edges, in eV", "methods_and_checks": ["Each is a shorted, periodic stack at 0 K, relaxed in r²SCAN+rVV10 in VASP from one domain, with interfaces that the learned potential PET-MAD proposed. The other methods are single points on that structure. The electrodes are strained onto the film, by amounts and in cells that can differ between members. An alloy is one ordered arrangement. A stack with an electrode of pure Fe, Co or Ni has collinear spin, and any other has no spin, even if it's magnetic. A barrier is the distance from the Fermi level to the film's band edge, extrapolated to its outermost cations along the straight line of the electrostatic potential at its middle's atoms, whose slope is the field. In a polar (001) fluorite that line is fitted with a tail from each face, which falls to 31% a plane, so its field is the one that the middle would have without the faces' distortions. The values with HSE06's edges are r²SCAN+rVV10's, moved by HSE06's shift of the edge in the film's bulk, so for one bulk their changes are r²SCAN+rVV10's own. These ideal interfaces miss our marks against measured ones, which are rough, oxidised and full of defects. Our 52 barriers with HSE06's edges are a mean of 0.6 eV (28%) off, counting three that we couldn't calculate as wholly wrong, and their changes between electrodes 0.47 eV (94%), with 71% of signs right. In GaN the Fermi level always came out too near the valence band, by up to 1.2 eV. In our own tests, HSE06 in the whole stack differed from its edges alone by a mean of 0.15 eV, and by up to 0.7 (25%). An electrode twice as thick moved two stacks' barriers by up to 0.07 eV (3%), and Quantum ESPRESSO matched VASP's PBEsol barriers to a mean of 0.01 eV (under 1%). Faces of nearly the same energy can have very different barriers, and the search can miss a lower one. Between HfO₂, Hf₀.₅Zr₀.₅O₂ and ZrO₂ on one electrode, beyond the usual shift between those films, 30% of the barriers differed by over 0.25 eV (14% of their mean), and the worst by 2.5 eV, which can reverse the change on switching. So such a difference may come from the face that was found, and not from the film or electrode."], "members": [{"member": "Pt(111)", "note": "Its cell has 25 Å², with an electrode strained by up to 3%. It has doubts on a distorted electrode.", "HSE06's edges on r²SCAN+rVV10's line-up": 3.58}, {"member": "Ru(0001)", "note": "Its cell has 25 Å², with an electrode strained by up to 1%. It has doubts on the k-mesh.", "HSE06's edges on r²SCAN+rVV10's line-up": 3.27}, {"member": "Ti-ended TiN(111)", "note": "Its cell has 8 Å², with an electrode strained by up to 4%. The film is reconstructed at the face that the polarisation points towards, which can move a barrier by several tenths of an eV. It has doubts on spin.", "HSE06's edges on r²SCAN+rVV10's line-up": 2.59}]}, {"quantity": "the electron barrier at the top electrode, with the polarisation pointing towards it, in eV", "methods_and_checks": ["Each is a shorted, periodic stack at 0 K, relaxed in r²SCAN+rVV10 in VASP from one domain, with interfaces that the learned potential PET-MAD proposed. The other methods are single points on that structure. The electrodes are strained onto the film, by amounts and in cells that can differ between members. An alloy is one ordered arrangement. A stack with an electrode of pure Fe, Co or Ni has collinear spin, and any other has no spin, even if it's magnetic. A barrier is the distance from the Fermi level to the film's band edge, extrapolated to its outermost cations along the straight line of the electrostatic potential at its middle's atoms, whose slope is the field. In a polar (001) fluorite that line is fitted with a tail from each face, which falls to 31% a plane, so its field is the one that the middle would have without the faces' distortions. These ideal interfaces miss our marks against measured ones, which are rough, oxidised and full of defects. Our 52 barriers with HSE06's edges are a mean of 0.6 eV (28%) off, counting three that we couldn't calculate as wholly wrong, and their changes between electrodes 0.47 eV (94%), with 71% of signs right. In GaN the Fermi level always came out too near the valence band, by up to 1.2 eV. In our own tests, HSE06 in the whole stack differed from its edges alone by a mean of 0.15 eV, and by up to 0.7 (25%). An electrode twice as thick moved two stacks' barriers by up to 0.07 eV (3%), and Quantum ESPRESSO matched VASP's PBEsol barriers to a mean of 0.01 eV (under 1%). Faces of nearly the same energy can have very different barriers, and the search can miss a lower one. Between HfO₂, Hf₀.₅Zr₀.₅O₂ and ZrO₂ on one electrode, beyond the usual shift between those films, 30% of the barriers differed by over 0.25 eV (14% of their mean), and the worst by 2.5 eV, which can reverse the change on switching. So such a difference may come from the face that was found, and not from the film or electrode."], "members": [{"member": "Pt(111)", "note": "Its cell has 25 Å², with an electrode strained by up to 3%. It has doubts on a distorted electrode.", "r²SCAN+rVV10": 3.48, "PBEsol": 2.96, "LDA": 3.04, "RPBE": 3.03, "TASK": 4.4}, {"member": "Ru(0001)", "note": "Its cell has 25 Å², with an electrode strained by up to 1%. It has doubts on the k-mesh.", "r²SCAN+rVV10": 3.18, "PBEsol": 2.7, "LDA": 2.78, "RPBE": 2.78, "TASK": 4.0}, {"member": "Ti-ended TiN(111)", "note": "Its cell has 8 Å², with an electrode strained by up to 4%. The film is reconstructed at the face that the polarisation points towards, which can move a barrier by several tenths of an eV. It has doubts on spin.", "r²SCAN+rVV10": 2.49, "PBEsol": 2.09, "LDA": 2.19, "RPBE": 2.18, "TASK": 3.26}], "agreement": {"margin": 0.05, "all methods": {"on_each_member's_sign": {"agree": 3, "disagree": 0}, "on_each_pair's_order": {"agree": 3, "disagree": 0}}, "PBEsol against r²SCAN+rVV10": {"on_each_member's_sign": {"agree": 3, "disagree": 0}, "on_each_pair's_order": {"agree": 3, "disagree": 0}, "mean_difference": -0.467, "mean_absolute_difference_as_percent_of_the_mean_size": 15.3, "mean_absolute_difference_in_changes_between_members_as_percent_of_their_mean_size": 12.1}, "LDA against r²SCAN+rVV10": {"on_each_member's_sign": {"agree": 3, "disagree": 0}, "on_each_pair's_order": {"agree": 3, "disagree": 0}, "mean_difference": -0.38, "mean_absolute_difference_as_percent_of_the_mean_size": 12.5, "mean_absolute_difference_in_changes_between_members_as_percent_of_their_mean_size": 14.1}, "RPBE against r²SCAN+rVV10": {"on_each_member's_sign": {"agree": 3, "disagree": 0}, "on_each_pair's_order": {"agree": 3, "disagree": 0}, "mean_difference": -0.387, "mean_absolute_difference_as_percent_of_the_mean_size": 12.7, "mean_absolute_difference_in_changes_between_members_as_percent_of_their_mean_size": 14.1}, "TASK against r²SCAN+rVV10": {"on_each_member's_sign": {"agree": 3, "disagree": 0}, "on_each_pair's_order": {"agree": 3, "disagree": 0}, "mean_difference": 0.837, "mean_absolute_difference_as_percent_of_the_mean_size": 27.4, "mean_absolute_difference_in_changes_between_members_as_percent_of_their_mean_size": 15.2}}}, {"quantity": "the electron barrier at the top electrode, with the polarisation pointing away from it, with HSE06's band edges, in eV", "methods_and_checks": ["Each is a shorted, periodic stack at 0 K, relaxed in r²SCAN+rVV10 in VASP from one domain, with interfaces that the learned potential PET-MAD proposed. The other methods are single points on that structure. The electrodes are strained onto the film, by amounts and in cells that can differ between members. An alloy is one ordered arrangement. A stack with an electrode of pure Fe, Co or Ni has collinear spin, and any other has no spin, even if it's magnetic. A barrier is the distance from the Fermi level to the film's band edge, extrapolated to its outermost cations along the straight line of the electrostatic potential at its middle's atoms, whose slope is the field. In a polar (001) fluorite that line is fitted with a tail from each face, which falls to 31% a plane, so its field is the one that the middle would have without the faces' distortions. The values with HSE06's edges are r²SCAN+rVV10's, moved by HSE06's shift of the edge in the film's bulk, so for one bulk their changes are r²SCAN+rVV10's own. These ideal interfaces miss our marks against measured ones, which are rough, oxidised and full of defects. Our 52 barriers with HSE06's edges are a mean of 0.6 eV (28%) off, counting three that we couldn't calculate as wholly wrong, and their changes between electrodes 0.47 eV (94%), with 71% of signs right. In GaN the Fermi level always came out too near the valence band, by up to 1.2 eV. In our own tests, HSE06 in the whole stack differed from its edges alone by a mean of 0.15 eV, and by up to 0.7 (25%). An electrode twice as thick moved two stacks' barriers by up to 0.07 eV (3%), and Quantum ESPRESSO matched VASP's PBEsol barriers to a mean of 0.01 eV (under 1%). Faces of nearly the same energy can have very different barriers, and the search can miss a lower one. Between HfO₂, Hf₀.₅Zr₀.₅O₂ and ZrO₂ on one electrode, beyond the usual shift between those films, 30% of the barriers differed by over 0.25 eV (14% of their mean), and the worst by 2.5 eV, which can reverse the change on switching. So such a difference may come from the face that was found, and not from the film or electrode."], "members": [{"member": "Pt(111)", "note": "Its cell has 25 Å², with an electrode strained by up to 3%. It has doubts on a distorted electrode.", "HSE06's edges on r²SCAN+rVV10's line-up": 3.58}, {"member": "Ru(0001)", "note": "Its cell has 25 Å², with an electrode strained by up to 1%. It has doubts on the k-mesh.", "HSE06's edges on r²SCAN+rVV10's line-up": 3.15}, {"member": "Ti-ended TiN(111)", "note": "Its cell has 8 Å², with an electrode strained by up to 4%. The film is reconstructed at the face that the polarisation points towards, which can move a barrier by several tenths of an eV. It has doubts on spin.", "HSE06's edges on r²SCAN+rVV10's line-up": 2.21}]}, {"quantity": "the electron barrier at the top electrode, with the polarisation pointing away from it, in eV", "methods_and_checks": ["Each is a shorted, periodic stack at 0 K, relaxed in r²SCAN+rVV10 in VASP from one domain, with interfaces that the learned potential PET-MAD proposed. The other methods are single points on that structure. The electrodes are strained onto the film, by amounts and in cells that can differ between members. An alloy is one ordered arrangement. A stack with an electrode of pure Fe, Co or Ni has collinear spin, and any other has no spin, even if it's magnetic. A barrier is the distance from the Fermi level to the film's band edge, extrapolated to its outermost cations along the straight line of the electrostatic potential at its middle's atoms, whose slope is the field. In a polar (001) fluorite that line is fitted with a tail from each face, which falls to 31% a plane, so its field is the one that the middle would have without the faces' distortions. These ideal interfaces miss our marks against measured ones, which are rough, oxidised and full of defects. Our 52 barriers with HSE06's edges are a mean of 0.6 eV (28%) off, counting three that we couldn't calculate as wholly wrong, and their changes between electrodes 0.47 eV (94%), with 71% of signs right. In GaN the Fermi level always came out too near the valence band, by up to 1.2 eV. In our own tests, HSE06 in the whole stack differed from its edges alone by a mean of 0.15 eV, and by up to 0.7 (25%). An electrode twice as thick moved two stacks' barriers by up to 0.07 eV (3%), and Quantum ESPRESSO matched VASP's PBEsol barriers to a mean of 0.01 eV (under 1%). Faces of nearly the same energy can have very different barriers, and the search can miss a lower one. Between HfO₂, Hf₀.₅Zr₀.₅O₂ and ZrO₂ on one electrode, beyond the usual shift between those films, 30% of the barriers differed by over 0.25 eV (14% of their mean), and the worst by 2.5 eV, which can reverse the change on switching. So such a difference may come from the face that was found, and not from the film or electrode."], "members": [{"member": "Pt(111)", "note": "Its cell has 25 Å², with an electrode strained by up to 3%. It has doubts on a distorted electrode.", "r²SCAN+rVV10": 3.49, "PBEsol": 2.98, "LDA": 3.09, "RPBE": 3.04, "TASK": 4.39}, {"member": "Ru(0001)", "note": "Its cell has 25 Å², with an electrode strained by up to 1%. It has doubts on the k-mesh.", "r²SCAN+rVV10": 3.06, "PBEsol": 2.54, "LDA": 2.64, "RPBE": 2.62, "TASK": 3.9}, {"member": "Ti-ended TiN(111)", "note": "Its cell has 8 Å², with an electrode strained by up to 4%. The film is reconstructed at the face that the polarisation points towards, which can move a barrier by several tenths of an eV. It has doubts on spin.", "r²SCAN+rVV10": 2.12, "PBEsol": 1.82, "LDA": 1.93, "RPBE": 1.85, "TASK": 2.72}], "agreement": {"margin": 0.05, "all methods": {"on_each_member's_sign": {"agree": 3, "disagree": 0}, "on_each_pair's_order": {"agree": 3, "disagree": 0}}, "PBEsol against r²SCAN+rVV10": {"on_each_member's_sign": {"agree": 3, "disagree": 0}, "on_each_pair's_order": {"agree": 3, "disagree": 0}, "mean_difference": -0.443, "mean_absolute_difference_as_percent_of_the_mean_size": 15.3, "mean_absolute_difference_in_changes_between_members_as_percent_of_their_mean_size": 16.1}, "LDA against r²SCAN+rVV10": {"on_each_member's_sign": {"agree": 3, "disagree": 0}, "on_each_pair's_order": {"agree": 3, "disagree": 0}, "mean_difference": -0.337, "mean_absolute_difference_as_percent_of_the_mean_size": 11.6, "mean_absolute_difference_in_changes_between_members_as_percent_of_their_mean_size": 16.8}, "RPBE against r²SCAN+rVV10": {"on_each_member's_sign": {"agree": 3, "disagree": 0}, "on_each_pair's_order": {"agree": 3, "disagree": 0}, "mean_difference": -0.387, "mean_absolute_difference_as_percent_of_the_mean_size": 13.4, "mean_absolute_difference_in_changes_between_members_as_percent_of_their_mean_size": 13.1}, "TASK against r²SCAN+rVV10": {"on_each_member's_sign": {"agree": 3, "disagree": 0}, "on_each_pair's_order": {"agree": 3, "disagree": 0}, "mean_difference": 0.78, "mean_absolute_difference_as_percent_of_the_mean_size": 27.0, "mean_absolute_difference_in_changes_between_members_as_percent_of_their_mean_size": 21.9}}}, {"quantity": "the upward polarisation in the film's middle, as a share of the bulk's at the same strain, after relaxing from the upward state", "methods_and_checks": ["Each is a shorted, periodic stack at 0 K, relaxed in r²SCAN+rVV10 in VASP from one domain, with interfaces that the learned potential PET-MAD proposed. The other methods are single points on that structure. The electrodes are strained onto the film, by amounts and in cells that can differ between members. An alloy is one ordered arrangement. A stack with an electrode of pure Fe, Co or Ni has collinear spin, and any other has no spin, even if it's magnetic. The barriers' changes on switching also miss our mark. Eight are a mean of 0.7 eV (130%) from measured ones, which is worse than guessing no change. SrRuO₃'s screening length on BaTiO₃ is 2.1 and 3.4 times two measured ones. An electrode twice as thick moved two stacks' changes by 0.05 eV (14 and 10%). Faces of nearly the same energy can have very different barriers, and the search can miss a lower one. Between HfO₂, Hf₀.₅Zr₀.₅O₂ and ZrO₂ on one electrode, beyond the usual shift between those films, 30% of the barriers differed by over 0.25 eV (14% of their mean), and the worst by 2.5 eV, which can reverse the change on switching. So such a difference may come from the face that was found, and not from the film or electrode."], "members": [{"member": "Pt(111)", "note": "Its cell has 25 Å², with an electrode strained by up to 3%. It has doubts on a distorted electrode.", "r²SCAN+rVV10": 1.0}, {"member": "Ru(0001)", "note": "Its cell has 25 Å², with an electrode strained by up to 1%. It has doubts on the k-mesh.", "r²SCAN+rVV10": 1.0}, {"member": "Ti-ended TiN(111)", "note": "Its cell has 8 Å², with an electrode strained by up to 4%. The film is reconstructed at the face that the polarisation points towards, which can move a barrier by several tenths of an eV. It has doubts on spin.", "r²SCAN+rVV10": 1.0}]}, {"quantity": "the top electrode's electron barrier with the polarisation pointing away from it, less that with it pointing towards it, in eV", "methods_and_checks": ["Each is a shorted, periodic stack at 0 K, relaxed in r²SCAN+rVV10 in VASP from one domain, with interfaces that the learned potential PET-MAD proposed. The other methods are single points on that structure. The electrodes are strained onto the film, by amounts and in cells that can differ between members. An alloy is one ordered arrangement. A stack with an electrode of pure Fe, Co or Ni has collinear spin, and any other has no spin, even if it's magnetic. A barrier is the distance from the Fermi level to the film's band edge, extrapolated to its outermost cations along the straight line of the electrostatic potential at its middle's atoms, whose slope is the field. In a polar (001) fluorite that line is fitted with a tail from each face, which falls to 31% a plane, so its field is the one that the middle would have without the faces' distortions. A cubic electrode on a perovskite starts from one registry in both polarities, and otherwise each polarity has its own lowest interfaces. A change in their bonding can outweigh the imperfect screening, and reverse the sign. The barriers' changes on switching also miss our mark. Eight are a mean of 0.7 eV (130%) from measured ones, which is worse than guessing no change. SrRuO₃'s screening length on BaTiO₃ is 2.1 and 3.4 times two measured ones. An electrode twice as thick moved two stacks' changes by 0.05 eV (14 and 10%). Faces of nearly the same energy can have very different barriers, and the search can miss a lower one. Between HfO₂, Hf₀.₅Zr₀.₅O₂ and ZrO₂ on one electrode, beyond the usual shift between those films, 30% of the barriers differed by over 0.25 eV (14% of their mean), and the worst by 2.5 eV, which can reverse the change on switching. So such a difference may come from the face that was found, and not from the film or electrode."], "members": [{"member": "Pt(111)", "note": "Its cell has 25 Å², with an electrode strained by up to 3%. It has doubts on a distorted electrode.", "r²SCAN+rVV10": 0.0, "PBEsol": 0.02, "LDA": 0.05, "RPBE": 0.01, "TASK": -0.01}, {"member": "Ru(0001)", "note": "Its cell has 25 Å², with an electrode strained by up to 1%. It has doubts on the k-mesh.", "r²SCAN+rVV10": -0.12, "PBEsol": -0.16, "LDA": -0.14, "RPBE": -0.15, "TASK": -0.09}, {"member": "Ti-ended TiN(111)", "note": "Its cell has 8 Å², with an electrode strained by up to 4%. The film is reconstructed at the face that the polarisation points towards, which can move a barrier by several tenths of an eV. It has doubts on spin.", "r²SCAN+rVV10": -0.38, "PBEsol": -0.28, "LDA": -0.26, "RPBE": -0.33, "TASK": -0.54}], "agreement": {"margin": 0.05, "all methods": {"on_each_member's_sign": {"agree": 2, "disagree": 0, "too_close_to_tell": 1}, "on_each_pair's_order": {"agree": 3, "disagree": 0}}, "PBEsol against r²SCAN+rVV10": {"on_each_member's_sign": {"agree": 2, "disagree": 0, "too_close_to_tell": 1}, "on_each_pair's_order": {"agree": 3, "disagree": 0}, "mean_difference": 0.0267, "mean_absolute_difference_as_percent_of_the_mean_size": 32.0, "mean_absolute_difference_in_changes_between_members_as_percent_of_their_mean_size": 36.8}, "LDA against r²SCAN+rVV10": {"on_each_member's_sign": {"agree": 2, "disagree": 0, "too_close_to_tell": 1}, "on_each_pair's_order": {"agree": 3, "disagree": 0}, "mean_difference": 0.05, "mean_absolute_difference_as_percent_of_the_mean_size": 38.0, "mean_absolute_difference_in_changes_between_members_as_percent_of_their_mean_size": 36.8}, "RPBE against r²SCAN+rVV10": {"on_each_member's_sign": {"agree": 2, "disagree": 0, "too_close_to_tell": 1}, "on_each_pair's_order": {"agree": 3, "disagree": 0}, "mean_difference": 0.01, "mean_absolute_difference_as_percent_of_the_mean_size": 18.0, "mean_absolute_difference_in_changes_between_members_as_percent_of_their_mean_size": 21.1}, "TASK against r²SCAN+rVV10": {"on_each_member's_sign": {"agree": 2, "disagree": 0, "too_close_to_tell": 1}, "on_each_pair's_order": {"agree": 3, "disagree": 0}, "mean_difference": -0.0467, "mean_absolute_difference_as_percent_of_the_mean_size": 40.0, "mean_absolute_difference_in_changes_between_members_as_percent_of_their_mean_size": 50.0}}}, {"quantity": "the top electrode's effective screening length, in Å", "methods_and_checks": ["Each is a shorted, periodic stack at 0 K, relaxed in r²SCAN+rVV10 in VASP from one domain, with interfaces that the learned potential PET-MAD proposed. The other methods are single points on that structure. The electrodes are strained onto the film, by amounts and in cells that can differ between members. An alloy is one ordered arrangement. A stack with an electrode of pure Fe, Co or Ni has collinear spin, and any other has no spin, even if it's magnetic. A barrier is the distance from the Fermi level to the film's band edge, extrapolated to its outermost cations along the straight line of the electrostatic potential at its middle's atoms, whose slope is the field. In a polar (001) fluorite that line is fitted with a tail from each face, which falls to 31% a plane, so its field is the one that the middle would have without the faces' distortions. The effective screening length is ε₀ times the barrier's change on switching, over the displacement field's. A cubic electrode on a perovskite starts from one registry in both polarities, and otherwise each polarity has its own lowest interfaces. A change in their bonding can outweigh the imperfect screening, and reverse the sign. The barriers' changes on switching also miss our mark. Eight are a mean of 0.7 eV (130%) from measured ones, which is worse than guessing no change. SrRuO₃'s screening length on BaTiO₃ is 2.1 and 3.4 times two measured ones. An electrode twice as thick moved two stacks' changes by 0.05 eV (14 and 10%). Faces of nearly the same energy can have very different barriers, and the search can miss a lower one. Between HfO₂, Hf₀.₅Zr₀.₅O₂ and ZrO₂ on one electrode, beyond the usual shift between those films, 30% of the barriers differed by over 0.25 eV (14% of their mean), and the worst by 2.5 eV, which can reverse the change on switching. So such a difference may come from the face that was found, and not from the film or electrode."], "members": [{"member": "Pt(111)", "note": "Its cell has 25 Å², with an electrode strained by up to 3%. It has doubts on a distorted electrode.", "r²SCAN+rVV10": 0.0}, {"member": "Ru(0001)", "note": "Its cell has 25 Å², with an electrode strained by up to 1%. It has doubts on the k-mesh.", "r²SCAN+rVV10": -0.004}, {"member": "Ti-ended TiN(111)", "note": "Its cell has 8 Å², with an electrode strained by up to 4%. The film is reconstructed at the face that the polarisation points towards, which can move a barrier by several tenths of an eV. It has doubts on spin.", "r²SCAN+rVV10": -0.012}]}, {"quantity": "the field along the polarisation, in MV/cm", "methods_and_checks": ["Each is a shorted, periodic stack at 0 K, relaxed in r²SCAN+rVV10 in VASP from one domain, with interfaces that the learned potential PET-MAD proposed. The other methods are single points on that structure. The electrodes are strained onto the film, by amounts and in cells that can differ between members. An alloy is one ordered arrangement. A stack with an electrode of pure Fe, Co or Ni has collinear spin, and any other has no spin, even if it's magnetic. A barrier is the distance from the Fermi level to the film's band edge, extrapolated to its outermost cations along the straight line of the electrostatic potential at its middle's atoms, whose slope is the field. In a polar (001) fluorite that line is fitted with a tail from each face, which falls to 31% a plane, so its field is the one that the middle would have without the faces' distortions. A cubic electrode on a perovskite starts from one registry in both polarities, and otherwise each polarity has its own lowest interfaces. A change in their bonding can outweigh the imperfect screening, and reverse the sign. The barriers' changes on switching also miss our mark. Eight are a mean of 0.7 eV (130%) from measured ones, which is worse than guessing no change. SrRuO₃'s screening length on BaTiO₃ is 2.1 and 3.4 times two measured ones. An electrode twice as thick moved two stacks' changes by 0.05 eV (14 and 10%). Faces of nearly the same energy can have very different barriers, and the search can miss a lower one. Between HfO₂, Hf₀.₅Zr₀.₅O₂ and ZrO₂ on one electrode, beyond the usual shift between those films, 30% of the barriers differed by over 0.25 eV (14% of their mean), and the worst by 2.5 eV, which can reverse the change on switching. So such a difference may come from the face that was found, and not from the film or electrode."], "members": [{"member": "Pt(111)", "note": "Its cell has 25 Å², with an electrode strained by up to 3%. It has doubts on a distorted electrode.", "r²SCAN+rVV10": -0.01, "PBEsol": -0.05, "LDA": -0.13, "RPBE": -0.03, "TASK": 0.03}, {"member": "Ru(0001)", "note": "Its cell has 25 Å², with an electrode strained by up to 1%. It has doubts on the k-mesh.", "r²SCAN+rVV10": 0.32, "PBEsol": 0.42, "LDA": 0.37, "RPBE": 0.41, "TASK": 0.25}, {"member": "Ti-ended TiN(111)", "note": "Its cell has 8 Å², with an electrode strained by up to 4%. The film is reconstructed at the face that the polarisation points towards, which can move a barrier by several tenths of an eV. It has doubts on spin.", "r²SCAN+rVV10": 1.01, "PBEsol": 0.74, "LDA": 0.69, "RPBE": 0.88, "TASK": 1.44}], "agreement": {"margin": 0.3, "all methods": {"on_each_member's_sign": {"agree": 1, "disagree": 0, "too_close_to_tell": 2}, "on_each_pair's_order": {"agree": 2, "disagree": 0, "too_close_to_tell": 1}}, "PBEsol against r²SCAN+rVV10": {"on_each_member's_sign": {"agree": 2, "disagree": 0, "too_close_to_tell": 1}, "on_each_pair's_order": {"agree": 3, "disagree": 0}, "mean_difference": -0.07, "mean_absolute_difference_as_percent_of_the_mean_size": 30.6, "mean_absolute_difference_in_changes_between_members_as_percent_of_their_mean_size": 36.3}, "LDA against r²SCAN+rVV10": {"on_each_member's_sign": {"agree": 2, "disagree": 0, "too_close_to_tell": 1}, "on_each_pair's_order": {"agree": 3, "disagree": 0}, "mean_difference": -0.13, "mean_absolute_difference_as_percent_of_the_mean_size": 36.6, "mean_absolute_difference_in_changes_between_members_as_percent_of_their_mean_size": 36.3}, "RPBE against r²SCAN+rVV10": {"on_each_member's_sign": {"agree": 2, "disagree": 0, "too_close_to_tell": 1}, "on_each_pair's_order": {"agree": 3, "disagree": 0}, "mean_difference": -0.02, "mean_absolute_difference_as_percent_of_the_mean_size": 17.9, "mean_absolute_difference_in_changes_between_members_as_percent_of_their_mean_size": 21.6}, "TASK against r²SCAN+rVV10": {"on_each_member's_sign": {"agree": 1, "disagree": 0, "too_close_to_tell": 2}, "on_each_pair's_order": {"agree": 2, "disagree": 0, "too_close_to_tell": 1}, "mean_difference": 0.133, "mean_absolute_difference_as_percent_of_the_mean_size": 40.3, "mean_absolute_difference_in_changes_between_members_as_percent_of_their_mean_size": 49.0}}}]}